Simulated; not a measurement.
{"formula": "Sr8CuZn2", "space_group": "P-1", "property": "relaxed structure and formation energy", "method": {"name": "r²SCAN", "program": "dft", "known_error": "On alloys and other crystals with few anions or none in our tests, it missed measured formation enthalpies by 0.05 eV per atom and volumes by 1.5% on average. Its competing phases and elements may have used any of our builds. Put on one zero, their energies agreed within 0.13 meV per atom in nine of ten, but about one magnetic run in fifty ended in another state."}, "notes": ["A learned potential took the relaxation's first steps, and DFT finished it. No distortion of lower symmetry was looked for, except any that an order of spins or orbitals brings, so the crystal may be unstable against one.", "The hull is built from a list of measured and predicted phases of these elements, in the same method. Most of those were relaxed by a learned potential and then loosely by DFT, which in a few left the potential's cell as it was.", "In our tests the cohesive energies of 22 transition metals missed by 0.4 eV per atom on average, and a compound carries its elements' errors in proportion.", "The states at the Fermi level are averaged over about 0.1 eV.", "A label such as Sr1 counts that element's sites, in the structure's order.", "The formation energy is relative to fcc Sr (ferromagnetic in r²SCAN, unlike the real metal; the moments lower that metal by about 8 meV per Sr atom), fcc Cu and hcp Zn.", "Our list of phases has no other structure of this formula, so none was compared.", "r²SCAN can give a metal moments that are too large, or that the real one lacks, and can choose the wrong order."], "caution": "Some of these results are doubtful; see the notes after them.", "structure": {"cell": {"a": 7.564, "b": 8.547, "c": 16.217, "alpha": 100.46, "beta": 96.64, "gamma": 105.55}, "sites": [["Sr", "2i", 0.2231, 0.393, 0.4526], ["Sr", "2i", 0.225, 0.8854, 0.9563], ["Sr", "2i", 0.2351, 0.8766, 0.4287], ["Sr", "2i", 0.2438, 0.3689, 0.9268], ["Sr", "2i", 0.2486, 0.0687, 0.2183], ["Sr", "2i", 0.2494, 0.5513, 0.184], ["Sr", "2i", 0.2589, 0.5641, 0.717], ["Sr", "2i", 0.2645, 0.0484, 0.6887], ["Cu", "2i", 0.0042, 0.248, 0.7489], ["Zn", "2i", 0.445, 0.277, 0.0911], ["Zn", "2i", 0.4481, 0.7752, 0.5887]], "relaxed_in": "r²SCAN", "before_relaxation": {"source": "a calculated one from the Alexandria database", "space_group": "C2/m", "cell": {"a": 13.77, "b": 9.966, "c": 7.508, "beta": 108.3}, "sites": [["Sr", "4i", 0.1319, 0, 0.7418], ["Sr", "4i", 0.4197, 0, 0.2176], ["Sr", "8j", 0.1457, 0.2051, 0.2463], ["Cu", "2a", 0, 0, 0], ["Zn", "4i", 0.3185, 0, 0.5569]]}}, "values": {"formation_energy_eV_per_atom": -0.015, "energy_above_hull_meV_per_atom": 72, "cohesive_energy_eV_per_atom": 1.94, "band_gap_eV": 0.0, "states_at_fermi_level_per_eV_per_atom": 0.81, "unenhanced_sommerfeld_coefficient_mJ_per_K2_per_mol_of_atoms": 1.9, "density_g_per_cm3": 3.04, "volume_Å3_per_atom": 44.47, "magnetic_order": "ferrimagnetic", "kind_of_order_is_decided_in_this_method": false, "net_moment_μB_per_formula_unit": 0.28, "dimensions_of_bonding": 3, "is_polar": false, "nearest_neighbours_Å": {"Sr–Cu": 3.04, "Sr–Zn": 3.2}, "neighbours": {"Sr1": "2 Zn at 3.26 and 3.46 Å (105° apart) and 7 Sr at 4.08 to 4.46 Å", "Sr2": "2 Zn at 3.27 and 3.50 Å (107° apart) and 3 Sr (1 at 4.05, 1 at 4.21 and 1 at 4.22 Å)", "Sr3, Sr5 and Sr7": "1 Cu at 3.04 to 3.06 Å, 2 Zn at 3.20 to 3.47 Å and 9 Sr at 4.05 to 4.46 Å", "Sr4": "1 Cu at 3.06 Å, 2 Zn at 3.24 and 3.38 Å and 5 Sr at 4.05 to 4.23 Å", "Sr6 and Sr8": "1 Cu at 3.06 Å and 1 Zn at 3.30 to 3.32 Å (Cu–Sr–Zn 165 to 168°)", "Cu": "6 Sr (2 at 3.04 and 4 at 3.06 Å) [octahedron, angles 83 to 97°]", "Zn1 and Zn2": "7 Sr at 3.20 to 3.50 Å"}, "lowest_mixture_of_other_formulas": [{"formula": "Sr", "share_of_atoms": 0.455}, {"formula": "SrZn", "space_group": "Pnma", "share_of_atoms": 0.364, "formation_energy_eV_per_atom": -0.201, "structure_is_from": "the Materials Project"}, {"formula": "SrCu", "space_group": "P6_3/mmc", "share_of_atoms": 0.182, "formation_energy_eV_per_atom": -0.076, "structure_is_from": "the Materials Project"}], "energy_above_that_mixture_meV_per_atom": 72}, "notes_on_the_results": {"notes": ["The crystal's relaxation began in space group C2/m with 11 atoms in the primitive cell, and didn't keep that symmetry.", "The magnetic order is undecided, since a rougher run with opposed spins, which are slight within the atomic spheres, ended near or below parallel spins and wasn't followed up."]}, "run_times": {"relaxation_and_ground_state": ["The learned potential PET-MAD, first guess at the structure, which DFT may not use (11 atoms): 11 s on 4 vCPUs (Intel Xeon).", "r²SCAN single point, 2 runs (11 atoms): 17 s (75 k-points, light settings) and 59 s (24 k-points, spin-polarised) on 4 vCPUs (AMD EPYC).", "r²SCAN single point, 16 runs (spin-polarised, light settings): from 17 s (11 atoms, 75 k-points) to 3.7 min (22 atoms, 36 k-points) on 16 vCPUs (AMD EPYC), summing to 17 min.", "r²SCAN relaxation, 7 runs: from 22 s (11 atoms, 175 k-points, 4 steps) to 13 min (22 atoms, 120 k-points, spin-polarised, 6 steps) on 16 vCPUs (AMD EPYC), summing to 26 min.", "r²SCAN single point with band energies (22 atoms, 120 k-points, bands at 138 k-points, spin-polarised): 8.9 min on 16 vCPUs (AMD EPYC).", "Together these used 14 vCPU-hours."]}}